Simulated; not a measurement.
{"property": "capture of carriers at a defect's level", "host": "α-quartz SiO₂", "formula": "SiO2", "space_group": "P3_221", "defect": "Al on a site of Si", "symbol": "Al_Si", "level": "(+1/0)", "series": ["Capture at the levels of Al_Si in α-quartz SiO₂", "Capture at the (+1/0) level of Al_Si in α-quartz SiO₂, alone and with a neighbouring defect", "Capture at the (+1/0) level of defects on a site of Si in α-quartz SiO₂", "Capture at the (+1/0) level of Al on a cation's site, in several hosts"], "method": "Every value is calculated by DFT, and not measured, in our plane-wave PAW DFT code. Each is under its method's name: the screened hybrid HSE06; DD-r²SCAN, which is r²SCAN with a share of 1/ε∞ = 0.417 of unscreened exact exchange; the middle-range hybrid HISS; or plain r²SCAN, whose gap is too narrow. The cell has 144 sites, on r²SCAN's lattice, with one mean-value k-point and smooth cutoffs centred on 510 eV (HSE06 and HISS) and 540 eV (DD-r²SCAN and r²SCAN). Each charge's start came from a search of many sites, shapes and spins in r²SCAN and HSE06, on an earlier build. HSE06 relaxed those starts. To find two states that a downhill path joins, one charge's structure is then given the other charge and relaxed. Each method relaxed both states at those spins, and followed each along the line through the minima, with closed shells kept unpolarised. Lower electronic states were searched for at both minima's structures, and not at the other points. The points take a looser SCF tolerance than the default, which moved a test's energy by under 0.2 meV. Where the carrier leaves its orbital on the defect, the difference of the two curves is extended as a straight line. Levels have Kumagai and Oba's correction (Phys. Rev. B 89, 195205), and count from that method's own band edges. The ions beyond the cell are added, as a second vibration that a point charge displaces, to the relaxation energies, Huang–Rhys factors, light, barriers and cross-sections. Cross-sections follow Alkauskas, Yan and Van de Walle (Phys. Rev. B 90, 075202), on each method's anharmonic curves. All take HSE06's electron–phonon coupling with the bands within 26 meV of the edge, uncorrected for the cell's charge, and a point charge's Sommerfeld factor at HSE06's harmonic mean mass. That analysis is by our own code. There is no spin–orbit coupling, dispersion term, vibrational entropy or narrowing of the gap by vibrations.", "lab_check": {"result": "This kind missed most of the marks that were set before it was compared with measurements. Only its levels passed. The figures are HSE06's, mostly for Si, Ge and GaN, and no gate oxide or silicon nitride was checked.", "levels": "Passed in HSE06 and DD-r²SCAN, and missed in the other two. 55 of 57 were found, and missed by 0.13 eV on average (10% of the gap), and by up to 0.67. DD-r²SCAN's missed by 0.13, HISS's by 0.18 and r²SCAN's by 0.28. Differences within a host missed by 0.14 eV, which is 90% of their mean size, though those over 0.2 eV had the right sign in 93% of pairs. The only three in oxides (Ga₂O₃ and ZnO) were all about 0.4 eV too shallow (34 to 71% of their depth). HSE06's gaps of GaN and AlN are 8% too narrow, and the other hybrids' 5 to 16% too wide. Oxides' gaps may be further off.", "relaxation_energies": "Missed. 20 were too large by 0.17 eV on average (53% of the measured mean), as an offset and not a factor, and the other hybrids' were larger still. In GaN about 0.07 eV of that comes from how the measured ones are defined. Changes within a host were good to 28%, and those over 0.1 eV had the right sign in 96% of pairs. Ten phonon energies were 37% too low, largely as they leave out the ions beyond the cell.", "light": "Missed. All 16 energies were too low, by 0.45 eV on average (17%; DD-r²SCAN's missed by 12% and HISS's by 11%) and by up to 1.3 in ZnO, though changes over 0.2 eV within a host all had the right sign. Ten widths in GaN were within 11% on average, but their order was unreliable.", "cross_sections": "Missed badly. 30 of 44 got a value. The 16 that release under three times their relaxation energy were off by a median factor of 10, and by up to 10⁵. The other 14 were off by a median factor of about 6,000, and by up to 10¹⁰ or more, nearly all too low, as were all 7 at attractive centres.", "barriers": "Missed. The cross-sections' own had a value for only 11, which missed by 0.02 eV on average, or as much as their size. Of the 16 classical barriers on the curves, 8 were under 0.1 eV, and the rest were 0.12 to 2.3 eV. So a high barrier or a small cross-section here doesn't show that the real capture is slow."}, "known_error": "A random sample, of 69 levels of 25 defects, was repeated in HSE06 in a cell about twice as large, at one k-point. In gaps over 2 eV the levels moved by 0.3% of the gap on average, the relaxation energies by 1.5% of their mean and the barriers by 5% of theirs. In narrower gaps those were 1.3%, 7% and 27%, the last mostly in a few cases. Cross-sections typically moved under twofold, but at worst by over 10⁵ (in Ge). By the later, fuller set of those repeats, about one in nine distances between the minima, and one in seven Huang–Rhys factors, moved by 10% or more. Searching 26 crossings in all coordinates changed their barriers by about 20% of their mean, and lowered 5 by over 0.1 eV. In a small cell, VASP's HSE06 repeated 172 sums of the two relaxation energies to 0.3% of their mean in the wider gaps, and to 0.5% in the narrower. In one more it ended in another electronic state, and was 55% higher. A barrier that rests on an extended curve is rough. Searching 61 defects again, with three times the random moves, found a lower state at 7 of their 183 stable charges (4%).", "definitions": "Q is the mass-weighted distance along the straight line from the higher charge's minimum (x = 0) to the lower's (x = 1). A charge's relaxation energy is its energy at the other's structure above its own minimum. Its phonon energy is from the cell's curvature along Q about that minimum, and its Huang–Rhys factor counts the phonons in its relaxation. A barrier on the curves is the least classical energy at which the two states meet, with the carrier at its band's edge. Tunnelling or a crossing off the line can make a real activation energy far lower, and a repulsive centre's field adds to it. Marcus's is (released − λ)²/4λ, for the mean relaxation energy λ, where the two are within twofold. A capture is inverted if it releases more than the final charge's relaxation energy. Light's energies are vertical ones, between the level and that band's edge. They're given where they lie in the gap and both charges keep the carrier on the defect, and don't show that it glows. A width is at half height, for a Gaussian. It takes one vibration along the line for all those in the cell, and so is narrower than they would give wherever soft and stiff ones both take part. A cross-section is for direct capture by many phonons alone, into one final structure, and is the coefficient over √(3kT/m), with the density-of-states mass. It leaves out capture through excited or hydrogen-like states, other vibrations, Auger capture and light, so a real one can be far larger. The carrier is taken to be in its band, though many oxides trap holes by themselves. A host's atom between the sites, with an empty site beside it, has sometimes just swung aside by about 1 Å, with its bonds whole. A small v is a vacancy.", "notes_with_values_in_HSE06_unless_they_name_another_method": ["Some of these results are doubtful; see the notes after them."], "band_gap_eV": {"HSE06": 7.82, "DD-r²SCAN": 10.58, "HISS": 8.97, "r²SCAN": 6.61}, "level_above_valence_band_eV": {"HSE06": 0.2, "DD-r²SCAN": 1.86, "HISS": 0.74, "r²SCAN": -0.2}, "distance_between_the_minima_u½Å": {"HSE06": 2.65, "DD-r²SCAN": 2.22, "HISS": 2.22, "r²SCAN": 0.94}, "longest_move_of_an_atom_Å": {"HSE06": 0.19, "DD-r²SCAN": 0.19, "HISS": 0.19, "r²SCAN": 0.08}, "part_of_each_relaxation_energy_from_ions_beyond_the_cell_eV": 0.33, "states": [{"charge": 1, "net_spin_μB": 2, "structure_in_HSE06": "One Al lies on a 4-fold site of Si, with 4 O at 1.67 to 1.81 Å.", "relaxation_is_a_rough_one_from_an_extended_curve_in": "HSE06, HISS and r²SCAN", "relaxation_energy_eV": {"HSE06": 0.91, "DD-r²SCAN": 1.48, "HISS": 1.31, "r²SCAN": 0.38}, "phonon_energy_meV": {"HSE06": 27, "DD-r²SCAN": 43, "HISS": 42, "r²SCAN": 21}, "Huang_Rhys_factor": {"HSE06": 24.0, "DD-r²SCAN": 29.0, "HISS": 26.0, "r²SCAN": 4.8}}, {"charge": 0, "net_spin_μB": 1, "structure_in_HSE06": "One Al lies on a 4-fold site of Si, with 4 O at 1.69 to 1.79 Å.", "relaxation_energy_eV": {"HSE06": 1.09, "DD-r²SCAN": 1.78, "HISS": 1.72, "r²SCAN": 0.41}, "phonon_energy_meV": {"HSE06": 37, "DD-r²SCAN": 54, "HISS": 53, "r²SCAN": 28}, "Huang_Rhys_factor": {"HSE06": 23.0, "DD-r²SCAN": 29.0, "HISS": 29.0, "r²SCAN": 5.6}}], "electron_capture": {"reaction": "Al_Si(+1) + e⁻ → Al_Si(0)", "centre": "attractive", "energy_released_eV": {"HSE06": 7.62, "DD-r²SCAN": 8.73, "HISS": 8.24, "r²SCAN": 6.8}, "barrier_rests_on_an_extended_curve_in": "HSE06, DD-r²SCAN, HISS and r²SCAN", "barrier_on_the_curves_eV": {"HSE06": "over 2.5", "DD-r²SCAN": "over 2.5", "HISS": "over 2.5", "r²SCAN": "over 2.5"}, "Marcus's_barrier_eV": {"HSE06": "over 2.5", "DD-r²SCAN": "over 2.5", "HISS": "over 2.5", "r²SCAN": "over 2.5"}, "emitted_light_eV": {"HSE06": 6.53, "DD-r²SCAN": 6.94, "HISS": 6.52, "r²SCAN": 6.39}, "its_width_at_0_K_eV": {"DD-r²SCAN": 0.78, "HISS": 0.76, "r²SCAN": 0.49}, "absorbed_light_that_frees_the_carrier_eV": {"DD-r²SCAN": 10.2}, "doubts_on_the_cross_section": "In HSE06 the capture releases over three times its relaxation energy, where one vibration gives far too little, and other routes usually take over. The coupling was taken at a minimum beyond the stretch over which the curves follow one orbital, so it may be another orbital's. An attractive centre often captures much faster through its hydrogen-like states.", "direct_multiphonon_cross_section_at_300_K_cm²": {"HSE06": "under 1e-24", "DD-r²SCAN": "under 1e-24", "HISS": "under 1e-24"}, "in_HSE06": {"coupling_eV_per_u½Å": 0.029, "coupling_taken_at": "Al_Si(+1)", "Sommerfeld_factor_at_300_K": 25.0}}, "hole_capture": {"reaction": "Al_Si(0) + h⁺ → Al_Si(+1)", "centre": "neutral", "energy_released_eV": {"HSE06": 0.2, "DD-r²SCAN": 1.86, "HISS": 0.74, "r²SCAN": -0.2}, "barrier_rests_on_an_extended_curve_in": "HSE06, DD-r²SCAN and HISS", "barrier_on_the_curves_eV": {"DD-r²SCAN": 0.02, "HISS": 0.08}, "Marcus's_barrier_eV": {"HSE06": 0.16, "DD-r²SCAN": 0.01, "HISS": 0.1, "r²SCAN": 0.22}, "emitted_light_eV": {"DD-r²SCAN": 0.38}, "absorbed_light_that_frees_the_carrier_eV": {"HSE06": 1.29, "DD-r²SCAN": 3.64, "HISS": 2.45, "r²SCAN": 0.22}, "doubts_on_the_cross_section": "The coupling was taken at a minimum beyond the stretch over which the curves follow one orbital, so it may be another orbital's.", "direct_multiphonon_cross_section_at_300_K_cm²": {"HSE06": 1.3e-16, "DD-r²SCAN": 8.5e-15, "HISS": 1.3e-15}, "its_range_among_the_hybrids_in_decades": 1.8, "in_HSE06": {"coupling_eV_per_u½Å": 0.026, "coupling_taken_at": "Al_Si(+1)", "Sommerfeld_factor_at_300_K": 1.0, "coefficient_at_300_K_cm³_per_s": 7.3e-10, "cross_section_cm²": {"150 K": 2.9e-17, "450 K": 2.9e-16}, "its_activation_energy_near_300_K_eV": 0.06}}, "agreement_between_methods": {"the_level_lies": {"in the gap's lower half": "HSE06, DD-r²SCAN and HISS", "outside the gap": "r²SCAN"}, "the_lower_barrier_on_the_curves_is": {"the hole's": "HSE06, DD-r²SCAN, HISS and r²SCAN"}, "the_electron's_capture_is": {"inverted": "HSE06, DD-r²SCAN, HISS and r²SCAN"}, "the_hole's_capture_is": {"not inverted": "HSE06, HISS and r²SCAN", "inverted": "DD-r²SCAN"}, "range_of_λ_among_the_hybrids_as_percent_of_its_mean": 46}, "atoms_in_HSE06": {"orbital_that_takes_the_carrier": "By Löwdin's projections at x = 0.5 and one k-point, which can make like atoms differ, it has 48% on O4 (mostly p), 10% on O2 (mostly p), 9% on O1 (mostly p), 9% on O6 (mostly p) and 7% on O7 (mostly p), and 5% on the half of the atoms that is furthest from the defect.", "columns": "atom | place at x = 0, in Å from the defect's middle | move to x = 1, in Å | moments at x = 0 and 1, in μB | Bader charges likewise", "nearest_atoms": ["Al1 | 0.00 0.00 0.00 | -0.09 0.15 0.05 | 0.03 0.01 | 2.59 2.59", "O1 | 0.23 -1.06 -1.27 | 0.08 0.00 0.17 | 0.10 0.27 | -1.60 -1.46", "O2 | -1.03 -0.34 1.27 | 0.02 -0.11 0.07 | 0.10 0.01 | -1.60 -1.67", "O3 | 1.61 0.38 0.72 | -0.01 -0.05 -0.11 | 0.69 0.57 | -1.07 -1.18", "O4 | -0.49 1.58 -0.73 | -0.12 0.01 0.07 | 0.69 0.01 | -1.06 -1.67", "Si1 | -1.57 2.11 -1.91 | 0.05 0.01 0.07 | 0.02 0.00 | 3.34 3.34", "O5 | -2.41 0.88 -2.46 | -0.02 0.06 -0.02 | 0.00 0.00 | -1.67 -1.68", "O6 | -0.57 2.69 -3.01 | -0.03 0.02 -0.03 | 0.07 0.00 | -1.62 -1.68", "O7 | -2.46 3.15 -1.11 | -0.03 0.12 -0.15 | 0.06 0.00 | -1.63 -1.68", "Si2 | 0.01 4.08 -3.63 | -0.04 0.00 0.00 | 0.00 0.00 | 3.35 3.35"]}, "curves_in_HSE06": {"columns": "x | Q in u½Å | the cell's energy in eV above its own minimum, of Al_Si(+1) | of Al_Si(0). Brackets mark a point that the curve leaves out, as one charge's electrons are changing their state there or before it, and a dash one that wasn't obtained.", "points": ["-1.82 | -4.83 | 2.607 | –", "-1.36 | -3.61 | 1.409 | –", "-0.92 | -2.44 | 0.616 | (2.068)", "-0.51 | -1.35 | 0.179 | (1.358)", "0.00 | 0.00 | 0.000 | (0.755)", "0.25 | 0.66 | 0.036 | 0.524", "0.50 | 1.32 | 0.127 | 0.258", "0.75 | 1.99 | (0.244) | 0.067", "1.00 | 2.65 | (0.374) | 0.000", "1.36 | 3.61 | (0.623) | 0.157", "1.71 | 4.52 | – | 0.617", "2.05 | 5.42 | – | 1.414", "2.40 | 6.35 | – | 2.612"]}, "host_crystal": {"primitive_cell_Å": ["4.9192 0.0000 0.0000", "-2.4596 4.2602 0.0000", "0.0000 0.0000 5.4160"], "supercell_matrix": [[-2, 1, 0], [-2, -3, 0], [2, 1, 2]], "nearest_image_Å": 13, "means_over_directions_in_r²SCAN": {"optical_permittivity": 2.4, "static_permittivity": 4.5, "mean_longitudinal_optical_phonon_meV": 124}, "masses_of_one_band_and_valley_in_HSE06": {"electron": {"density_of_states": 0.49, "harmonic_mean": 0.49}, "hole": {"density_of_states": 4.2, "harmonic_mean": 3.0}}}, "notes_on_the_results": {"notes_with_values_in_HSE06_unless_they_name_another_method": ["In HSE06 and DD-r²SCAN the carrier changes its orbital on the defect between the minima. The curves keep to one orbital, so barriers beyond that change are less sure.", "In r²SCAN an atom ended over 0.25 Å from its start, so the values are for another structure than HSE06's.", "In r²SCAN the level lies outside the gap, so one of the two charges would give up its carrier to a band.", "In r²SCAN part of the carrier's orbital lies far from the defect's middle, so its values may depend on the cell's size.", "A level that involves a strongly relaxed state can depend on the cell. "]}, "run_times": ["HSE06 relaxation and search for lower electronic states in our DFT code, 2 runs (144 atoms): 21 to 35 s each on one H100.", "HSE06 relaxation and search for lower electronic states in our DFT code (144 atoms): 32 s on one H200.", "HSE06 in our DFT code: both charges' relaxations, the points of both curves, and the searches for lower electronic states (144 atoms): 162 s on one H100.", "HSE06 relaxation of the perfect supercell, and band edges in the primitive cell, in our DFT code (144 atoms): 15 s on one H200.", "HSE06 electron–phonon couplings with the band edges in our DFT code (144 atoms): 153 s on one H100.", "DD-r²SCAN in our DFT code: both charges' relaxations, the points of both curves, and the searches for lower electronic states (144 atoms): 285 s on one H100.", "DD-r²SCAN relaxation of the perfect supercell, and band edges in the primitive cell, in our DFT code (144 atoms): 14 s on one H200.", "HISS in our DFT code: both charges' relaxations, the points of both curves, and the searches for lower electronic states (144 atoms): 233 s on one H100.", "HISS relaxation of the perfect supercell, and band edges in the primitive cell, in our DFT code (144 atoms): 24 s on one H200.", "r²SCAN in our DFT code: both charges' relaxations, the points of both curves, and the searches for lower electronic states (144 atoms): 366 s on 32 vCPUs (AMD EPYC).", "r²SCAN relaxation of the perfect supercell, and band edges in the primitive cell, in our DFT code (144 atoms): 10 s on 32 vCPUs (AMD EPYC)."]}